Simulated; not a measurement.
{"series": "MoCl4* → MoCl3* + Cl* on Mo(110)", "what_changes": "the layer that covers the face", "about": "These values are gathered from the members' own records, and the series may have further members that aren't given here. A pair of members is compared in the methods that have both. The methods disagree on it if two put it in opposite orders, each by more than any stated margin, and it's otherwise too close to tell if one is within that margin. Signs are counted likewise. A percentage is null where the mean size is within the margin. Agreement between methods doesn't show that they're right.", "quantities": [{"quantity": "the top above the free molecule, in eV", "methods_and_checks": ["Plane-wave PAW DFT. rev-vdW-DF2 made the structures and vibrations, from starts that learned potentials proposed, and r²SCAN+rVV10, optB88-vdW and RPBE are single points on those structures. optB88-vdW is close kin to rev-vdW-DF2, so their agreement shows little. RPBE has no dispersion, so it binds large fragments too weakly, to the slab and to each other. A star marks what is adsorbed. Energies are electronic, with no zero-point energy unless they say so. PET-MAD ran with D3 dispersion. A covered cell keeps its whole layer, and no barrier to getting through that is counted. Against 15 barriers of small molecules on Ru, Rh, Ir and NiAl, derived from measurements (three are those of functionals that match molecular beams, one of them RPBE), the mean absolute error was 0.41 eV (46% of the mean size) in rev-vdW-DF2, 0.50 (55%) in r²SCAN+rVV10, 0.35 (39%) in optB88-vdW and 0.16 (18%) in RPBE. On average rev-vdW-DF2 put the 7 from the gas 0.56 eV (77%) too low, the 5 splittings on the surface 0.29 eV (31%) too low and the 3 recombinations 0.28 eV (22%) too high. In rev-vdW-DF2, 29 differences between them of over 0.2 eV (0.87 on average) were 58% off, and 86% had the right sign. So rev-vdW-DF2 missed our pass mark (0.2 eV and 25%, with differences under 50% off and 85% right in sign). RPBE met it. Trends between faces are barely tested. No measured case had a halogen, a precursor or a large ligand, or was on Mo or a silicide. That check is of clean faces. Among spectators only two values were checked, water's binding among O on Ru and CO's barrier to burning among O on Rh (with 0.44 of a layer, against the measured 0.5), and the mean absolute error was 0.18 eV (20% of the mean size) in rev-vdW-DF2, 0.33 (37%) in r²SCAN+rVV10, 0.18 (21%) in optB88-vdW and 0.27 (30%) in RPBE. These are too few for a pass."], "members": [{"member": "none", "rev-vdW-DF2": -5.58, "r²SCAN+rVV10": -5.73, "optB88-vdW": -5.47, "RPBE": -3.43}, {"member": "C2H5*, 4 in the cell, or 3.6 a nm²", "note": "Its own record lists doubts.", "rev-vdW-DF2": -4.5, "r²SCAN+rVV10": -4.59, "optB88-vdW": -4.57, "RPBE": -1.81}, {"member": "Cl*, 6 in the cell, or 5.3 a nm²", "note": "Its own record lists doubts. ", "rev-vdW-DF2": -3.58, "r²SCAN+rVV10": -3.61, "optB88-vdW": -3.45}, {"member": "H*, 6 in the cell, or 5.3 a nm²", "note": "Its own record lists doubts.", "rev-vdW-DF2": -5.43, "r²SCAN+rVV10": -5.57, "optB88-vdW": -5.32, "RPBE": -3.22}, {"member": "O*, 7 in the cell, or 6.2 a nm²", "note": "Its own record lists doubts. ", "rev-vdW-DF2": -4.29, "r²SCAN+rVV10": -4.39, "optB88-vdW": -4.11, "RPBE": -1.92}, {"member": "CH3*, 8 in the cell, or 7.1 a nm²", "note": "Its own record lists doubts.", "r²SCAN+rVV10": -1.75, "optB88-vdW": -1.47, "RPBE": 1.31}, {"member": "NH*, 8 in the cell, or 7.1 a nm²", "note": "Its own record lists doubts. ", "rev-vdW-DF2": -4.59, "r²SCAN+rVV10": -4.68, "optB88-vdW": -4.47, "RPBE": -2.26}, {"member": "Cl*, 9 in the cell, or 8.0 a nm²", "note": "Its own record lists doubts.", "r²SCAN+rVV10": -0.17, "optB88-vdW": -0.01, "RPBE": 2.72}, {"member": "CO*, 12 in the cell, or 10.7 a nm²", "note": "Its own record lists doubts.", "r²SCAN+rVV10": -1.39, "optB88-vdW": -0.49, "RPBE": 3.08}, {"member": "H*, 12 in the cell, or 10.7 a nm²", "note": "Its own record lists doubts.", "rev-vdW-DF2": -4.2, "r²SCAN+rVV10": -4.22, "optB88-vdW": -4.04, "RPBE": -1.88}, {"member": "NH*, 12 in the cell, or 10.7 a nm²", "note": "Its own record lists doubts.", "rev-vdW-DF2": -3.1, "r²SCAN+rVV10": -3.08, "optB88-vdW": -3.04, "RPBE": -0.75}, {"member": "O*, 12 in the cell, or 10.7 a nm²", "note": "Its own record lists doubts. ", "rev-vdW-DF2": -2.86, "r²SCAN+rVV10": -2.95, "optB88-vdW": -2.66}, {"member": "Si*, 12 in the cell, or 10.7 a nm²", "note": "Its own record lists doubts.", "rev-vdW-DF2": -2.23, "r²SCAN+rVV10": -2.28, "optB88-vdW": -2.21, "RPBE": -0.8}, {"member": "Al*, 16 in the cell, or 14.3 a nm²", "note": "Its own record lists doubts.", "rev-vdW-DF2": -3.17, "r²SCAN+rVV10": -3.21, "optB88-vdW": -3.14, "RPBE": -1.54}, {"member": "Zn*, 16 in the cell, or 14.3 a nm²", "note": "Its own record lists doubts.", "rev-vdW-DF2": -1.53, "r²SCAN+rVV10": -1.86, "optB88-vdW": -1.64, "RPBE": 0.03}, {"member": "B*, 26 in the cell, or 23.2 a nm²", "note": "Its own record lists doubts.", "rev-vdW-DF2": -3.05, "r²SCAN+rVV10": -2.67, "optB88-vdW": -2.86, "RPBE": -1.29}]}]}